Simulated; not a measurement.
{"formula": "CeAgO(AsO4)", "space_group": "C2/c", "property": "refractive index and optical absorption", "method": {"name": "r²SCAN by independent particles, moved to HSE06's gap, without excitons, local fields, phonons or spin–orbit coupling", "program": "dft", "known_error": "In our tests on 54 crystals with direct gaps over 1.2 eV, it missed the refractive index measured below the gap by 3% on average, while Abbe numbers were about a quarter too high, and absorption near the edge was often only half the measured."}, "notes": ["The onsets share the error of HSE06's gap. In our three tests on gaps that end in an empty f level, HSE06 without spin–orbit coupling lay 0 to 1.1 eV above the measured optical gap.", "Coordinates of k are in the reciprocal axes of the conventional cell.", "The remaining notes are on the crystal's structure and ground state.", "r²SCAN puts Cu's and Ag's filled d levels too high, so such a compound's gap is typically 0.8 to 1.5 eV too narrow, and can close."], "caution": "Some of these results are doubtful; see the notes after them.", "values": {"refractive_index_at_long_wavelengths": 1.92, "electronic_permittivity": 3.67, "refractive_index_at_589_nm": 1.98, "refractive_index_at_589_nm_by_polarisation": {"perpendicular to the bc plane": 1.89, "along b": 1.97, "along c": 2.07}, "birefringence_at_long_wavelengths": 0.155, "birefringence_at_589_nm": 0.178, "abbe_number": 18, "onset_of_direct_absorption_at_1_per_μm_eV": 3.47, "onset_above_band_gap_eV": 0.2, "onset_of_direct_absorption_at_10_per_μm_eV": 3.58, "direct_absorption_at_589_nm_per_μm": 0, "efficiency_of_an_ideal_solar_cell_0.5_μm_thick_by_direct_absorption_percent": 1.5}, "structure": {"cell": {"a": 7.648, "b": 9.182, "c": 8.028, "beta": 115.27}, "sites": [["Ag", "4e", 0, 0.3217, 0.25], ["Ce", "4a", 0, 0, 0], ["As", "4e", 0, 0.6628, 0.25], ["O", "4e", 0, 0.0807, 0.25], ["O", "8f", 0.08, 0.2314, 0.6253], ["O", "8f", 0.1742, 0.4511, 0.8912]], "relaxed_in": "r²SCAN", "starting_structure": "a calculated one from the Alexandria database"}, "ground_state": {"method": "r²SCAN", "program": "dft", "energy_above_hull_meV_per_atom": 35, "magnetic_order": "none"}, "notes_on_the_results": {"notes": ["Every transition is moved up by 1.70 eV, which makes the least direct gap 3.35 eV, as in HSE06. The band gap in HSE06 is 3.27 eV, and without phonons nothing is absorbed between the two.", "The transition across r²SCAN's least direct gap, at a point near k = (0.68, 0, −0.67), is forbidden or nearly so: its Kane energy 2|p|²/m is under 0.01 eV. No transition at that point up to 3.0 eV higher has a mean Kane energy of 1 eV.", "Some polarisation reaches 1 per μm at 3.40 eV, and at 3.50 eV all of them do, a spread of 0.10 eV. The first polarisation lies nearly perpendicular to the bc plane and the last at 51° from a, 35° apart. In between, the strongest absorption falls back to 1.0 per μm, at 3.45 eV.", "Up to 10 eV, the mean ε₂, smoothed by 0.1 eV, has peaks of 2.0 at 3.9 eV, 2.2 at 5.3 eV and 2.4 at 6.4 eV.", "The shift exceeds the gap that it corrects, so the strength of the absorption near the edge is uncertain. Local fields, which are strong in a molecule or a molecular ion, would lower the index most along its bonds, and can halve the birefringence. r²SCAN misplaces the f levels of Ce, so the transitions from or to them are unreliable.", "Spin–orbit coupling, which is left out, narrows the least direct gap by 0.16 eV, and may move the onsets by as much."]}, "run_times": {"this_property": ["HSE06 single point with band energies (16 atoms, 45 k-points, bands at 5 k-points): 75 s on 16 vCPUs (AMD EPYC).", "r²SCAN single point with independent-particle optics (16 atoms, 84 k-points, 153 bands, k·p interpolation between the k-points): 2.4 min on 4 vCPUs (Intel Xeon).", "r²SCAN single point with independent-particle optics (16 atoms, 84 k-points, 1 k-point for the optics, 49 empty bands): 69 s on 4 vCPUs (Intel Xeon).", "Together these used 34 vCPU-minutes."]}}